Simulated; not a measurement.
{"formula": "Ni3InAs", "space_group": "Pbcm", "property": "a calculation that gave no result", "of": {"calculation": "HSE06 with spin–orbit coupling"}, "method": {"name": "HSE06 with spin–orbit coupling, for the crystal as relaxed in r²SCAN", "program": "dft"}, "caution": "The crystal's structure or ground state is in some doubt; see the notes after the results.", "structure": {"cell": {"a": 8.269, "b": 6.571, "c": 5.036}, "sites": [["Ni", "4c", 0.1364, 0.25, 0], ["Ni", "4c", 0.655, 0.25, 0], ["Ni", "4d", 0.1062, 0.586, 0.25], ["In", "4d", 0.4013, 0.3975, 0.25], ["As", "4d", 0.153, 0.9435, 0.25]], "relaxed_in": "r²SCAN", "starting_structure": "a calculated one from the Materials Cloud three-dimensional crystals database, as copied in the data set Massive Atomic Diversity"}, "ground_state": {"method": "r²SCAN", "program": "dft", "energy_above_hull_meV_per_atom": 24, "magnetic_order": "none"}, "notes_on_the_results": {"notes": ["The run with spin–orbit coupling didn't finish.", "The remaining notes are on the crystal's structure and ground state.", "Another structure of this formula, one from OQMD in space group P2_1/m, lies 6 meV per atom below the crystal."]}, "run_times": {"this_calculation": ["r²SCAN+SOC single point with band energies (20 atoms, 96 k-points, with a search for the band edges over many further k-points): 2.4 min on 16 vCPUs (AMD EPYC).", "HSE06+SOC single point with band energies, unfinished (20 atoms, 64 k-points, bands at 4 k-points): 10 h on 32 vCPUs (AMD EPYC).", "Together these used 321 vCPU-hours."]}}